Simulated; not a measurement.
{"material": "amorphous SiO₂/largely crystalline HfO₂ with an oxide layer of 75% Ta and 25% Ce", "family": "dipole layers between amorphous silica and largely crystalline hafnia", "design": {"dopant": "Ce", "codopant": "Ta", "share": 75}, "added_cations_1e14_per_cm2": {"Ce": 1.81, "Ta": 5.44}, "method": "Learned potentials made this structure. NEP89 quenched the two films, and PET-MAD relaxed them, and then, with every mass set to 25 u, melted the middle of the stack at 5000 K, held it at 3200 K for 4.5 ps, cooled it to 1400 K in 9 ps and then to 100 K, and relaxed it. r²SCAN at 500 eV (PAW, Γ point, dipole correction) then relaxed it for up to 12 steps, towards 0.12 eV/Å. Atoms tagged 0 stayed where the potentials put them, and those tagged 2 moved as one body. The undoped stacks' and crystalline oxides' values were calculated beforehand in the DFT code, with the same PAW files. A threshold shift is the vacuum step of a blank, which is the same stack with a layer of HfO₂, less this stack's.", "check_against_measurements": "This method missed its check: for six elements, differences between mean shifts were 0.32 V off, where 0.25 was allowed and predicting no change gives 0.44. That supports a large change's direction, and not its size. The other quantities are unchecked. No measured shift was compared for Ce.", "limits": "There is no silicon channel, gate metal or fixed charge, and the layer was put at the interface by hand. The potentials have no explicit long-range electrostatics. PET-MAD's energies favour large dipoles more than r²SCAN's do, so it probably exaggerates differences between layers. The slab's free faces can set its gap. The melt's height is fixed by an assumed volume for each oxide, which the added thickness mostly repeats.", "note": "This is one small glass. Its step scatters from glass to glass by 0.6 to 1.2 V, depending on the layer, so only the mean of many is a prediction. A state's shares are as the DFT code divides it among the atoms, and another division would give other shares.", "zero_of_the_shifts": "The blank only adds HfO₂ to HfO₂, which should shift nothing, yet its vacuum step lies 0.26 ± 0.05 V from that of the stack with no layer, for an unknown cause. So the zero of these shifts is unsure by about that much, and those from the blank were mostly more negative than the measured ones.", "threshold_shift_of_all_cells_V": {"mean": -0.377, "standard_error": 0.063, "cells": 125, "mean_from_the_stack_with_no_layer": -0.113}, "r2SCAN": {"vacuum_step_hafnia_less_silica_eV": -1.979, "slab_gap_eV": 1.917, "highest_filled_state_shares": {"O": 0.92, "Si": 0.0, "Hf": 0.02, "Ce": 0.02, "Ta": 0.04}, "lowest_empty_state_shares": {"O": 0.04, "Si": 0.0, "Hf": 0.0, "Ce": 0.96, "Ta": 0.0}, "threshold_shift_V": 0.319, "largest_force_left_eV_per_angstrom": 0.087, "dopants": {"Ce": {"effective_coordination_number": 4.42, "oxygen_bond_angstrom": 2.184, "share_of_its_oxygens_on_Si": 0.4, "share_of_its_oxygens_on_Hf": 0.2}, "Ta": {"effective_coordination_number": 4.93, "oxygen_bond_angstrom": 1.93, "share_of_its_oxygens_on_Si": 0.31, "share_of_its_oxygens_on_Hf": 0.52}}, "Si_O_Si_bridges": 41, "oxygens_on_one_Si": 14, "O_O_bonds": 0}, "structure_from_the_learned_potentials": {"cell_angstrom": [10.5, 10.5, 30.0], "elements": "O O O O O O Si O O O O Si O Si O O O O O O Si Si O O O Si O O Si Si O O Si O O O Si Si O O O Si O Si O Si O O O O O Si Si Si O O Si Si O Si O Si O Si O O O Si O O O Si O Hf Hf O O Hf O Hf Hf O O Hf O O Hf O O O O O Hf Hf Hf O O O O O O Hf O Hf O O O Hf O Hf O Hf Hf Hf O O Hf O O O O O O Hf O O O O O O O O Hf O O O Hf Hf O O Hf Hf O O O Ce O Ta Ta O O O O O O O Ta O O O Ta O O Ta O Ce O O Ta O O", "tags": "011100101001001010101011100101000010110010110100011001110010010011011101122211221122222221111111222122221222111221111121211112221121122121222111111111111111111111111111111", "positions_angstrom": [[5.513, 0.102, 5.659], [1.673, 3.338, 11.436], [10.345, 5.623, 12.045], [6.311, 7.109, 10.482], [1.048, 9.253, 6.423], [4.401, 6.578, 8.548], [4.294, 3.657, 9.808], [0.268, 1.223, 5.618], [2.854, 0.999, 13.003], [9.171, 1.807, 7.604], [7.974, 6.078, 5.49], [6.081, 2.939, 15.637], [6.774, 4.021, 6.468], [9.333, 6.546, 8.232], [8.253, 0.1, 12.081], [2.059, 8.61, 8.736], [5.314, 8.364, 17.171], [5.366, 3.629, 8.55], [9.456, 6.696, 9.828], [2.837, 3.448, 9.11], [5.128, 7.654, 9.494], [8.251, 4.642, 6.269], [3.987, 3.998, 13.106], [1.216, 5.374, 9.778], [9.424, 4.801, 14.537], [6.03, 10.327, 8.673], [4.247, 4.987, 6.505], [6.375, 0.08, 10.22], [10.263, 1.562, 8.757], [2.366, 8.584, 10.288], [8.074, 7.434, 7.677], [4.642, 2.486, 6.251], [9.298, 1.867, 5.984], [9.106, 3.44, 5.547], [2.051, 8.923, 13.28], [2.879, 0.58, 6.158], [6.694, 10.361, 11.803], [2.204, 7.394, 13.855], [4.71, 0.629, 8.133], [7.489, 8.835, 5.563], [0.317, 0.314, 12.5], [4.408, 0.924, 6.543], [1.201, 7.677, 10.962], [1.836, 10.31, 12.469], [7.22, 0.104, 7.62], [3.96, 5.409, 12.307], [5.75, 8.758, 8.436], [9.016, 5.047, 7.658], [2.831, 7.26, 6.602], [7.341, 1.96, 15.747], [2.264, 10.059, 10.931], [1.318, 0.357, 6.539], [1.547, 7.996, 7.329], [1.47, 3.782, 9.894], [2.593, 6.186, 12.793], [4.178, 5.032, 10.732], [7.268, 7.373, 6.244], [4.265, 6.544, 6.926], [6.287, 8.888, 12.352], [5.257, 3.793, 6.937], [1.049, 0.831, 8.076], [6.359, 7.288, 12.107], [5.643, 7.14, 6.283], [7.098, 10.354, 6.008], [4.58, 2.524, 10.96], [3.931, 8.163, 10.491], [0.276, 7.023, 7.612], [9.56, 0.967, 11.685], [5.138, 6.429, 12.736], [0.227, 3.033, 9.228], [8.124, 0.929, 5.346], [0.296, 6.348, 10.7], [0.193, 7.626, 18.82], [0.423, 1.942, 24.223], [0.424, 7.197, 24.221], [5.676, 3.095, 24.645], [0.475, 2.511, 18.986], [5.683, 3.658, 19.228], [9.177, 8.347, 24.646], [9.174, 9.782, 23.118], [0.425, 1.037, 20.531], [9.157, 10.067, 20.933], [2.168, 8.345, 24.648], [7.423, 7.198, 24.226], [7.423, 0.693, 22.637], [3.923, 0.693, 22.635], [2.174, 4.531, 23.125], [5.674, 8.346, 24.654], [9.174, 5.904, 24.595], [5.664, 4.823, 20.968], [3.962, 2.37, 19.022], [2.041, 7.34, 20.694], [5.796, 8.735, 19.199], [2.035, 8.8, 19.255], [7.458, 1.063, 20.584], [9.17, 7.401, 20.773], [7.427, 3.419, 22.83], [3.924, 5.944, 22.64], [0.427, 5.936, 22.642], [7.605, 6.693, 12.984], [0.425, 3.41, 22.832], [3.923, 7.195, 24.226], [5.671, 0.655, 24.592], [2.172, 9.78, 23.116], [9.433, 2.505, 12.133], [0.424, 8.66, 22.823], [2.176, 5.902, 24.596], [5.675, 4.535, 23.12], [2.243, 8.179, 17.268], [3.903, 0.923, 20.54], [5.764, 7.32, 20.72], [5.673, 9.783, 23.122], [9.177, 4.533, 23.124], [7.467, 6.224, 20.521], [7.431, 10.196, 19.131], [9.197, 4.83, 20.926], [2.212, 3.624, 19.352], [5.53, 10.067, 20.86], [2.172, 3.092, 24.653], [3.501, 10.464, 18.675], [3.924, 3.418, 22.835], [0.554, 5.008, 18.999], [2.2, 4.813, 20.998], [3.929, 6.291, 20.545], [3.949, 4.906, 19.04], [9.172, 0.652, 24.59], [3.924, 8.666, 22.837], [0.423, 0.686, 22.638], [5.747, 2.157, 20.653], [9.18, 2.143, 20.723], [7.422, 5.945, 22.642], [1.363, 4.617, 16.338], [7.896, 0.75, 17.263], [9.174, 3.094, 24.65], [5.672, 5.904, 24.594], [2.194, 2.132, 20.773], [7.424, 1.949, 24.219], [0.349, 6.26, 20.549], [7.423, 8.667, 22.835], [2.172, 0.65, 24.588], [3.923, 1.945, 24.221], [9.193, 3.646, 19.178], [2.249, 10.077, 20.963], [3.499, 10.485, 15.941], [9.738, 0.775, 10.067], [0.103, 6.107, 16.596], [7.601, 2.261, 18.734], [3.728, 8.658, 16.302], [9.179, 8.889, 19.189], [5.277, 3.106, 17.079], [9.549, 3.987, 17.178], [0.599, 2.467, 14.746], [7.533, 7.68, 18.991], [4.892, 2.24, 14.748], [9.773, 1.345, 16.939], [5.798, 0.913, 12.64], [7.861, 5.69, 14.606], [7.397, 4.824, 19.021], [3.919, 7.936, 19.316], [8.887, 9.395, 17.412], [4.063, 1.326, 17.253], [8.356, 6.713, 15.998], [3.567, 7.578, 14.791], [0.481, 2.725, 16.56], [6.522, 4.413, 15.06], [0.371, 3.808, 13.059], [5.756, 0.553, 17.387], [0.956, 6.983, 14.766], [4.35, 2.107, 12.846], [0.388, 10.11, 19.125], [2.3, 2.28, 17.123]]}, "structure_after_r2SCAN": {"cell_angstrom": [10.5, 10.5, 30.0], "elements": "O O O O O O Si O O O O Si O Si O O O O O O Si Si O O O Si O O Si Si O O Si O O O Si Si O O O Si O Si O Si O O O O O Si Si Si O O Si Si O Si O Si O Si O O O Si O O O Si O Hf Hf O O Hf O Hf Hf O O Hf O O Hf O O O O O Hf Hf Hf O O O O O O Hf O Hf O O O Hf O Hf O Hf Hf Hf O O Hf O O O O O O Hf O O O O O O O O Hf O O O Hf Hf O O Hf Hf O O O Ce O Ta Ta O O O O O O O Ta O O O Ta O O Ta O Ce O O Ta O O", "tags": "011100101001001010101011100101000010110010110100011001110010010011011101122211221122222221111111222122221222111221111121211112221121122121222111111111111111111111111111111", "positions_angstrom": [[5.513, 0.102, 5.659], [1.683, 3.36, 11.439], [10.379, 5.66, 12.042], [6.332, 7.124, 10.451], [1.048, 9.253, 6.423], [4.401, 6.578, 8.548], [4.294, 3.664, 9.801], [0.268, 1.223, 5.618], [2.845, 1.047, 12.989], [9.171, 1.807, 7.604], [7.974, 6.078, 5.49], [6.112, 3.082, 15.581], [6.774, 4.021, 6.468], [9.333, 6.546, 8.232], [8.249, 0.064, 12.077], [2.059, 8.61, 8.736], [5.371, 8.508, 17.144], [5.366, 3.629, 8.55], [9.461, 6.707, 9.826], [2.837, 3.448, 9.11], [5.127, 7.658, 9.485], [8.251, 4.642, 6.269], [4.018, 4.032, 13.097], [1.221, 5.382, 9.774], [9.409, 4.848, 14.472], [6.03, 10.327, 8.673], [4.247, 4.987, 6.505], [6.368, 0.109, 10.218], [10.263, 1.562, 8.757], [2.377, 8.601, 10.282], [8.074, 7.434, 7.677], [4.642, 2.486, 6.251], [9.298, 1.867, 5.984], [9.106, 3.44, 5.547], [2.089, 8.982, 13.268], [2.879, 0.58, 6.158], [6.68, 10.385, 11.798], [2.294, 7.459, 13.83], [4.71, 0.629, 8.133], [7.489, 8.835, 5.563], [0.318, 0.334, 12.482], [4.408, 0.924, 6.543], [1.211, 7.701, 10.962], [1.845, 10.351, 12.442], [7.22, 0.104, 7.62], [4.011, 5.435, 12.289], [5.75, 8.758, 8.436], [9.016, 5.047, 7.658], [2.831, 7.26, 6.602], [7.384, 2.11, 15.669], [2.272, 10.086, 10.909], [1.318, 0.357, 6.539], [1.547, 7.996, 7.329], [1.473, 3.789, 9.892], [2.678, 6.27, 12.756], [4.202, 5.047, 10.715], [7.268, 7.373, 6.244], [4.265, 6.544, 6.926], [6.233, 8.917, 12.328], [5.257, 3.793, 6.937], [1.049, 0.831, 8.076], [6.398, 7.325, 12.067], [5.643, 7.14, 6.283], [7.098, 10.354, 6.008], [4.575, 2.532, 10.959], [3.94, 8.173, 10.493], [0.276, 7.023, 7.612], [9.543, 0.945, 11.657], [5.232, 6.408, 12.717], [0.225, 3.026, 9.249], [8.124, 0.929, 5.346], [0.311, 6.375, 10.684], [0.241, 7.808, 18.764], [0.476, 2.161, 24.164], [0.476, 7.416, 24.162], [5.729, 3.314, 24.586], [0.546, 2.701, 18.94], [5.734, 3.843, 19.169], [9.23, 8.565, 24.587], [9.227, 10.0, 23.059], [0.496, 1.232, 20.473], [9.205, 10.262, 20.873], [2.221, 8.563, 24.589], [7.476, 7.417, 24.168], [7.476, 0.911, 22.578], [3.976, 0.911, 22.576], [2.226, 4.75, 23.066], [5.727, 8.565, 24.595], [9.227, 6.123, 24.536], [5.714, 5.032, 20.906], [4.016, 2.563, 18.962], [2.085, 7.544, 20.643], [5.858, 8.922, 19.143], [2.09, 8.99, 19.195], [7.503, 1.253, 20.521], [9.223, 7.6, 20.725], [7.48, 3.638, 22.771], [3.976, 6.162, 22.581], [0.479, 6.154, 22.583], [7.692, 6.798, 12.909], [0.478, 3.628, 22.774], [3.976, 7.413, 24.167], [5.723, 0.873, 24.533], [2.225, 9.998, 23.057], [9.378, 2.484, 12.082], [0.476, 8.878, 22.764], [2.229, 6.121, 24.537], [5.728, 4.754, 23.062], [2.316, 8.33, 17.226], [3.956, 1.123, 20.474], [5.826, 7.523, 20.667], [5.726, 10.002, 23.063], [9.23, 4.752, 23.065], [7.521, 6.414, 20.459], [7.492, 10.372, 19.082], [9.26, 5.023, 20.862], [2.277, 3.825, 19.31], [5.594, 10.278, 20.802], [2.224, 3.31, 24.594], [3.536, 10.658, 18.63], [3.977, 3.636, 22.776], [0.631, 5.203, 18.934], [2.254, 5.022, 20.942], [3.985, 6.492, 20.491], [4.001, 5.106, 18.984], [9.225, 0.871, 24.531], [3.977, 8.885, 22.778], [0.476, 0.904, 22.579], [5.803, 2.362, 20.6], [9.237, 2.327, 20.664], [7.475, 6.164, 22.583], [1.417, 4.733, 16.311], [7.932, 0.913, 17.192], [9.227, 3.313, 24.591], [5.724, 6.123, 24.535], [2.259, 2.341, 20.728], [7.477, 2.167, 24.16], [0.404, 6.453, 20.484], [7.476, 8.885, 22.776], [2.225, 0.868, 24.53], [3.975, 2.163, 24.162], [9.233, 3.809, 19.13], [2.296, 10.286, 20.906], [3.569, 10.605, 15.904], [9.732, 0.745, 10.046], [0.144, 6.249, 16.569], [7.647, 2.434, 18.679], [3.799, 8.782, 16.246], [9.233, 9.079, 19.143], [5.347, 3.277, 17.038], [9.597, 4.171, 17.139], [0.64, 2.528, 14.753], [7.592, 7.854, 18.932], [4.892, 2.318, 14.779], [9.8, 1.541, 16.972], [5.821, 0.957, 12.661], [7.893, 5.808, 14.545], [7.455, 5.0, 18.974], [3.974, 8.14, 19.293], [8.944, 9.567, 17.36], [4.122, 1.496, 17.172], [8.44, 6.831, 15.924], [3.657, 7.659, 14.757], [0.546, 2.878, 16.54], [6.53, 4.547, 14.987], [0.295, 3.797, 13.002], [5.803, 0.711, 17.366], [1.045, 7.042, 14.743], [4.353, 2.14, 12.836], [0.444, 10.3, 19.077], [2.356, 2.406, 17.073]]}, "run_times": ["melt and quench of 2 cells with the learned potential PET-MAD, 64 runs (171 atoms): 2,213 to 5,624 s each on 4 vCPUs (AMD EPYC, Intel Xeon).", "r²SCAN relaxation, 128 runs (171 atoms): 453 to 12,162 s each on 16 vCPUs (AMD EPYC, Intel Xeon).", "HSE06 single point, 4 runs (171 atoms): 829 to 1,451 s each on 16 vCPUs (Intel Xeon)."]}